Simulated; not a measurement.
{"series": "Core levels of the products of the adsorption of the methylaluminium chlorides on bare β-Ga₂O₃(010)", "what_changes": "the number of Cl", "about": "These values are gathered from the members' own records, and the series may have further members that aren't given here. A pair of members is compared in the methods that have both. The methods disagree on it if two put it in opposite orders, each by more than any stated margin, and it's otherwise too close to tell if one is within that margin. Signs are counted likewise. A percentage is null where the mean size is within the margin. Agreement between methods doesn't show that they're right.", "quantities": [{"quantity": "Al 2p3/2 binding energy from the clean face's vacuum level, in eV", "methods_and_checks": ["Plane-wave PAW DFT in VASP 6.6.1, as the difference of total energies with and without a core hole, corrected on a surface for the hole's periodic images. Each functional takes the same structure, which r²SCAN+rVV10 in our DFT code relaxed, mostly from a learned potential's proposal. Each element's binding energies are tied to one measured line, so the functionals' agreement on their size shows little, and it's their changes between members that test them. The runs have a frozen core, and on our test molecules r²SCAN's 2p shifts of Al, Si, P and S were on average 6 to 7% larger than all-electron PySCF's, by up to 0.6 eV, and some metals' were off by as large a share or more. A small shift whose initial- and final-state parts nearly cancel can be off by a larger one. A member with unlike atoms of an element gives the sort that its note names. Unless the quantity names an element, that atom can be of another element from one member to the next, as the one that binds comes first. Outside metals each face has its own zero, its vacuum level, so a change of binding energy between faces includes that of their potentials, and spectra wouldn't show it as it stands. Members can differ in their site and coverage, and their own records have the known errors."], "members": [{"member": "AlMe3", "note": "2p3/2 of Al in C2H6Al, bonded to 2 C, and to 2 O of the surface; its sort is unchecked against measurements", "r²SCAN": 80.11, "HSE06": 80.08, "PBEsol": 79.94}, {"member": "AlMe2Cl", "note": "2p3/2 of Al in CH3AlCl, bonded to C and Cl, and to 2 O of the surface; its sort is unchecked against measurements", "r²SCAN": 80.05, "HSE06": 80.01, "PBEsol": 79.87}, {"member": "AlCl3", "note": "2p3/2 of Al in AlCl2, bonded to 2 Cl, and to 2 O of the surface; its sort is unchecked against measurements", "r²SCAN": 80.84, "HSE06": 80.81, "PBEsol": 80.58}], "agreement": {"margin": 0.1, "all methods": {"on_each_member's_sign": {"agree": 3, "disagree": 0}, "on_each_pair's_order": {"agree": 2, "disagree": 0, "too_close_to_tell": 1}}, "HSE06 against r²SCAN": {"on_each_member's_sign": {"agree": 3, "disagree": 0}, "on_each_pair's_order": {"agree": 2, "disagree": 0, "too_close_to_tell": 1}, "mean_difference": -0.0333, "mean_absolute_difference_as_percent_of_the_mean_size": 0.0, "mean_absolute_difference_in_changes_between_members_as_percent_of_their_mean_size": 1.3}, "PBEsol against r²SCAN": {"on_each_member's_sign": {"agree": 3, "disagree": 0}, "on_each_pair's_order": {"agree": 2, "disagree": 0, "too_close_to_tell": 1}, "mean_difference": -0.203, "mean_absolute_difference_as_percent_of_the_mean_size": 0.3, "mean_absolute_difference_in_changes_between_members_as_percent_of_their_mean_size": 11.4}}}, {"quantity": "shift of the named atom's line from the free molecule's, in eV", "methods_and_checks": ["Plane-wave PAW DFT in VASP 6.6.1, as the difference of total energies with and without a core hole, corrected on a surface for the hole's periodic images. Each functional takes the same structure, which r²SCAN+rVV10 in our DFT code relaxed, mostly from a learned potential's proposal. Each element's binding energies are tied to one measured line, so the functionals' agreement on their size shows little, and it's their changes between members that test them. The runs have a frozen core, and on our test molecules r²SCAN's 2p shifts of Al, Si, P and S were on average 6 to 7% larger than all-electron PySCF's, by up to 0.6 eV, and some metals' were off by as large a share or more. A small shift whose initial- and final-state parts nearly cancel can be off by a larger one. A member with unlike atoms of an element gives the sort that its note names. Unless the quantity names an element, that atom can be of another element from one member to the next, as the one that binds comes first. Outside metals each face has its own zero, its vacuum level, so a change of binding energy between faces includes that of their potentials, and spectra wouldn't show it as it stands. Members can differ in their site and coverage, and their own records have the known errors."], "members": [{"member": "AlMe3", "note": "2p3/2 of Al in C2H6Al, bonded to 2 C, and to 2 O of the surface; counted from free AlMe3's Al bonded to 3 C; its sort is unchecked against measurements", "r²SCAN": 0.77, "HSE06": 0.78, "PBEsol": 0.62}, {"member": "AlMe2Cl", "note": "2p3/2 of Al in CH3AlCl, bonded to C and Cl, and to 2 O of the surface; counted from free AlMe2Cl's Al bonded to 2 C and Cl; its sort is unchecked against measurements", "r²SCAN": -0.41, "HSE06": -0.42, "PBEsol": -0.5}, {"member": "AlCl3", "note": "2p3/2 of Al in AlCl2, bonded to 2 Cl, and to 2 O of the surface; counted from free AlCl3's Al bonded to 3 Cl; its sort is unchecked against measurements", "r²SCAN": -1.8, "HSE06": -1.82, "PBEsol": -1.82}], "agreement": {"margin": 0.1, "all methods": {"on_each_member's_sign": {"agree": 3, "disagree": 0}, "on_each_pair's_order": {"agree": 3, "disagree": 0}}, "HSE06 against r²SCAN": {"on_each_member's_sign": {"agree": 3, "disagree": 0}, "on_each_pair's_order": {"agree": 3, "disagree": 0}, "mean_difference": -0.00667, "mean_absolute_difference_as_percent_of_the_mean_size": 1.3, "mean_absolute_difference_in_changes_between_members_as_percent_of_their_mean_size": 1.2}, "PBEsol against r²SCAN": {"on_each_member's_sign": {"agree": 3, "disagree": 0}, "on_each_pair's_order": {"agree": 3, "disagree": 0}, "mean_difference": -0.0867, "mean_absolute_difference_as_percent_of_the_mean_size": 8.7, "mean_absolute_difference_in_changes_between_members_as_percent_of_their_mean_size": 5.1}}}, {"quantity": "C 1s binding energy from the clean face's vacuum level, in eV", "methods_and_checks": ["Plane-wave PAW DFT in VASP 6.6.1, as the difference of total energies with and without a core hole, corrected on a surface for the hole's periodic images. Each functional takes the same structure, which r²SCAN+rVV10 in our DFT code relaxed, mostly from a learned potential's proposal. Each element's binding energies are tied to one measured line, so the functionals' agreement on their size shows little, and it's their changes between members that test them. The runs have a frozen core, and on our test molecules r²SCAN's 2p shifts of Al, Si, P and S were on average 6 to 7% larger than all-electron PySCF's, by up to 0.6 eV, and some metals' were off by as large a share or more. A small shift whose initial- and final-state parts nearly cancel can be off by a larger one. A member with unlike atoms of an element gives the sort that its note names. Unless the quantity names an element, that atom can be of another element from one member to the next, as the one that binds comes first. Outside metals each face has its own zero, its vacuum level, so a change of binding energy between faces includes that of their potentials, and spectra wouldn't show it as it stands. Members can differ in their site and coverage, and their own records have the known errors."], "members": [{"member": "AlMe3", "note": "1s of C in C2H6Al, bonded to 3 H and Al, and to Ga of the surface; its sort is unchecked against measurements", "r²SCAN": 290.64, "HSE06": 290.67, "PBEsol": 290.69}, {"member": "AlMe2Cl", "note": "1s of C in CH3, bonded to 3 H, and to Ga of the surface; its sort is unchecked against measurements", "r²SCAN": 289.12, "HSE06": 289.11, "PBEsol": 289.21}], "agreement": {"margin": 0.1, "all methods": {"on_each_member's_sign": {"agree": 2, "disagree": 0}, "on_each_pair's_order": {"agree": 1, "disagree": 0}}, "HSE06 against r²SCAN": {"on_each_member's_sign": {"agree": 2, "disagree": 0}, "on_each_pair's_order": {"agree": 1, "disagree": 0}, "mean_difference": 0.01, "mean_absolute_difference_as_percent_of_the_mean_size": 0.0, "mean_absolute_difference_in_changes_between_members_as_percent_of_their_mean_size": 2.6}, "PBEsol against r²SCAN": {"on_each_member's_sign": {"agree": 2, "disagree": 0}, "on_each_pair's_order": {"agree": 1, "disagree": 0}, "mean_difference": 0.07, "mean_absolute_difference_as_percent_of_the_mean_size": 0.0, "mean_absolute_difference_in_changes_between_members_as_percent_of_their_mean_size": 2.6}}}, {"quantity": "shift from the substrate's own line, of a surface atom that the species has changed, in eV", "methods_and_checks": ["Plane-wave PAW DFT in VASP 6.6.1, as the difference of total energies with and without a core hole, corrected on a surface for the hole's periodic images. Each functional takes the same structure, which r²SCAN+rVV10 in our DFT code relaxed, mostly from a learned potential's proposal. Each element's binding energies are tied to one measured line, so the functionals' agreement on their size shows little, and it's their changes between members that test them. The runs have a frozen core, and on our test molecules r²SCAN's 2p shifts of Al, Si, P and S were on average 6 to 7% larger than all-electron PySCF's, by up to 0.6 eV, and some metals' were off by as large a share or more. A small shift whose initial- and final-state parts nearly cancel can be off by a larger one. A member with unlike atoms of an element gives the sort that its note names. Unless the quantity names an element, that atom can be of another element from one member to the next, as the one that binds comes first. Outside metals each face has its own zero, its vacuum level, so a change of binding energy between faces includes that of their potentials, and spectra wouldn't show it as it stands. Members can differ in their site and coverage, and their own records have the known errors."], "members": [{"member": "AlMe3", "note": "2p3/2 of surface Ga bonded to 3 O, and to C of the species; its sort is unchecked against measurements", "r²SCAN": -0.25, "HSE06": -0.31, "PBEsol": -0.17}, {"member": "AlMe2Cl", "note": "2p3/2 of surface Ga bonded to 3 O, and to C of the species; its sort is unchecked against measurements", "r²SCAN": -0.26, "HSE06": -0.32, "PBEsol": -0.19}, {"member": "AlCl3", "note": "2p3/2 of surface Ga bonded to 3 O, and to Cl of the species; its sort is unchecked against measurements", "r²SCAN": 0.14, "HSE06": 0.12, "PBEsol": 0.16}], "agreement": {"margin": 0.1, "all methods": {"on_each_member's_sign": {"agree": 3, "disagree": 0}, "on_each_pair's_order": {"agree": 2, "disagree": 0, "too_close_to_tell": 1}}, "HSE06 against r²SCAN": {"on_each_member's_sign": {"agree": 3, "disagree": 0}, "on_each_pair's_order": {"agree": 2, "disagree": 0, "too_close_to_tell": 1}, "mean_difference": -0.0467, "mean_absolute_difference_as_percent_of_the_mean_size": 21.5, "mean_absolute_difference_in_changes_between_members_as_percent_of_their_mean_size": 10.0}, "PBEsol against r²SCAN": {"on_each_member's_sign": {"agree": 3, "disagree": 0}, "on_each_pair's_order": {"agree": 2, "disagree": 0, "too_close_to_tell": 1}, "mean_difference": 0.0567, "mean_absolute_difference_as_percent_of_the_mean_size": 26.2, "mean_absolute_difference_in_changes_between_members_as_percent_of_their_mean_size": 15.0}}}, {"quantity": "Cl 2p3/2 binding energy from the clean face's vacuum level, in eV", "methods_and_checks": ["Plane-wave PAW DFT in VASP 6.6.1, as the difference of total energies with and without a core hole, corrected on a surface for the hole's periodic images. Each functional takes the same structure, which r²SCAN+rVV10 in our DFT code relaxed, mostly from a learned potential's proposal. Each element's binding energies are tied to one measured line, so the functionals' agreement on their size shows little, and it's their changes between members that test them. The runs have a frozen core, and on our test molecules r²SCAN's 2p shifts of Al, Si, P and S were on average 6 to 7% larger than all-electron PySCF's, by up to 0.6 eV, and some metals' were off by as large a share or more. A small shift whose initial- and final-state parts nearly cancel can be off by a larger one. A member with unlike atoms of an element gives the sort that its note names. Unless the quantity names an element, that atom can be of another element from one member to the next, as the one that binds comes first. Outside metals each face has its own zero, its vacuum level, so a change of binding energy between faces includes that of their potentials, and spectra wouldn't show it as it stands. Members can differ in their site and coverage, and their own records have the known errors."], "members": [{"member": "AlMe2Cl", "note": "2p3/2 of Cl in CH3AlCl, bonded to Al, and to Ga of the surface; its sort is unchecked against measurements", "r²SCAN": 205.88, "HSE06": 205.88, "PBEsol": 205.82}, {"member": "AlCl3", "note": "2p3/2 of Cl in AlCl2, bonded to Al, and to Ga of the surface; its sort is unchecked against measurements", "r²SCAN": 205.97, "HSE06": 205.98, "PBEsol": 205.91}], "agreement": {"margin": 0.1, "all methods": {"on_each_member's_sign": {"agree": 2, "disagree": 0}, "on_each_pair's_order": {"agree": 0, "disagree": 0, "too_close_to_tell": 1}}, "HSE06 against r²SCAN": {"on_each_member's_sign": {"agree": 2, "disagree": 0}, "on_each_pair's_order": {"agree": 0, "disagree": 0, "too_close_to_tell": 1}, "mean_difference": 0.005, "mean_absolute_difference_as_percent_of_the_mean_size": 0.0, "mean_absolute_difference_in_changes_between_members_as_percent_of_their_mean_size": null}, "PBEsol against r²SCAN": {"on_each_member's_sign": {"agree": 2, "disagree": 0}, "on_each_pair's_order": {"agree": 0, "disagree": 0, "too_close_to_tell": 1}, "mean_difference": -0.06, "mean_absolute_difference_as_percent_of_the_mean_size": 0.0, "mean_absolute_difference_in_changes_between_members_as_percent_of_their_mean_size": null}}}]}